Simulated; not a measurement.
{"formula": "MnAg4Au5", "space_group": "P4/mmm", "property": "orbital make-up of the electronic states", "method": {"name": "r²SCAN, with Löwdin's projections of the states", "program": "our DFT code", "known_error": "In our tests on 61 crystals, our DFT code and VASP agreed within 0.05 eV on a centre and 1 point on a share nine times in ten, but another choice of orbitals often changes a share by 10 to 60% of itself, and typically moves a centre by 0.1 eV, or by 0.3 for an early metal's d and 0.7 for a metal's p."}, "notes": ["Our DFT code projects the states on free atoms' orbitals, made orthogonal by Löwdin's method, and our own script averages over energy, so counts and shares are approximate.", "A shell's centre is the mean energy of the middle 80% of its filled states, over all its element's atoms, and its marks are the means around their 10% and 90% points. Its count includes its share of the bonds, so a formally empty shell has one too.", "Energies are from the Fermi level, and states are counted down to −12 eV. A shell may have gaps between its marks, so its centre is a mean and needn't be a level. Weight in a distant band can pull a mark far out, and the centre too.", "Densities of states are of both spins, and are converged to about 5%, except beside narrow peaks and in dips. Those at the Fermi level are averaged over about 0.1 eV, so beside a steep edge they take in its tail.", "These states are calculated without spin–orbit coupling, which would split Au 5d.", "The remaining notes are on the crystal's structure and ground state.", "r²SCAN can give a metal moments that are too large, or that the real one lacks, and can choose the wrong order."], "caution": "Some of these results are doubtful; see the notes after them.", "values": {"filled_shells": {"Mn 3d": {"electrons_per_atom": 5.5, "centre_eV": -3.54, "lower_mark_eV": -5.6, "upper_mark_eV": -2.1}, "Ag 4d": {"electrons_per_atom": 9.9, "centre_eV": -4.67, "lower_mark_eV": -6.2, "upper_mark_eV": -3.0}, "Au 5d": {"electrons_per_atom": 9.8, "centre_eV": -4.44, "lower_mark_eV": -6.2, "upper_mark_eV": -2.8}}, "states_at_the_fermi_level_per_eV_per_atom": 0.28, "mean_states_per_eV_per_atom_in_ranges_from_the_fermi_level": {"−1.5 to 0 eV": 0.26, "−0.3 to 0 eV": 0.29, "0 to 0.3 eV": 0.28, "0 to 1.5 eV": 0.31}, "shares_at_the_fermi_level_percent": {"Au 5d": 12, "Mn 3d": 10, "Ag 4d": 6, "the rest": 71}, "states_at_the_fermi_level_per_eV_per_atom_of_its_element": {"Mn 3d": 0.29, "Ag 4d": 0.045, "Au 5d": 0.069}}, "structure": {"cell": {"a": 3.436, "c": 14.712}, "sites": [["Mn", "1a", 0, 0, 0], ["Ag", "2g", 0, 0, 0.1986], ["Ag", "2g", 0, 0, 0.3995], ["Au", "1d", 0.5, 0.5, 0.5], ["Au", "2h", 0.5, 0.5, 0.0961], ["Au", "2h", 0.5, 0.5, 0.2988]], "relaxed_in": "r²SCAN", "starting_structure": "a calculated one from the Alexandria database"}, "ground_state": {"method": "r²SCAN", "program": "our DFT code", "energy_above_hull_meV_per_atom": 37, "magnetic_order": "antiferromagnetic"}, "notes_on_the_results": {"notes": ["Within 1.5 eV of the Fermi level the density of states, per eV and atom and averaged over about 0.1 eV, is highest (0.50) at the upper end of that range. Within 1.5 eV of the Fermi level it is lowest (0.23) at the lower end of that range.", "The rest of the states lies in shells that aren't named, such as most elements' outer s, or in no orbital, as between the atoms. At the Fermi level it is so large that the named shells are a poor description. Most metals' empty p shells aren't projected on, so their neighbours' counts and shares take in part of that weight.", "The remaining notes are on the crystal's structure and ground state.", "Started from a learned potential's guess instead, DFT relaxes the crystal into another form, with space group P4/mmm and 17.19 Å³ per atom, which is 22 meV per atom lower, and which the energy above the hull doesn't count."]}, "run_times": {"this_property": ["Our DFT code, r²SCAN single point with density of states (20 atoms, 300 k-points, 1,083-point k-mesh for the density of states, spin-polarised): 50 s on 16 vCPUs (AMD EPYC)."]}}